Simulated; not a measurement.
{"formula": "FeNiB", "space_group": "Pnma", "property": "relaxed structure and formation energy", "method": {"name": "r²SCAN", "program": "dft", "known_error": "On magnetic metals in our tests, it missed measured formation enthalpies by 0.08 eV per atom and volumes by 2% on average. Its competing phases and elements may have used any of our builds. Put on one zero, their energies agreed within 0.13 meV per atom in nine of ten, but about one magnetic run in fifty ended in another state."}, "notes": ["A learned potential took the relaxation's first steps, and DFT finished it. No distortion of lower symmetry was looked for, except any that an order of spins or orbitals brings, so the crystal may be unstable against one.", "The hull is built from a list of measured and predicted phases of these elements, in the same method. Most of those were relaxed by a learned potential and then loosely by DFT, which in a few left the potential's cell as it was.", "In our tests the cohesive energies of 22 transition metals missed by 0.4 eV per atom on average, and a compound carries its elements' errors in proportion.", "The states at the Fermi level are averaged over about 0.1 eV.", "r²SCAN puts the magnetic metals Cr, Fe and Co too low in energy beside many of their compounds, so one that has been made can seem unstable, most of all where that element is among its competing phases. In our tests, the formation energies of CoSb, Co₂P, Zr₂Co, HfCo₂, FeGe, FeSi and Cr₃Si lay about 0.1 to 0.2 eV per atom above measured ones, but those of Pt's alloys with Cr or Fe (CrPt₃, FePt, FePt₃ and Fe₃Pt) lay about as far below.", "r²SCAN can give a metal moments that are too large, or that the real one lacks, and can choose the wrong order."], "structure": {"cell": {"a": 5.522, "b": 3.096, "c": 6.334}, "sites": [["Fe", "4c", 0.0255, 0.25, 0.1646], ["Ni", "4c", 0.146, 0.25, 0.5633], ["B", "4c", 0.2667, 0.25, 0.8687]], "relaxed_in": "r²SCAN", "before_relaxation": {"source": "a calculated one from the Open Quantum Materials Database", "space_group": "Pnma", "cell": {"a": 5.477, "b": 3.138, "c": 6.362}, "sites": [["Fe", "4c", 0.0267, 0.25, 0.1655], ["Ni", "4c", 0.1477, 0.25, 0.5618], ["B", "4c", 0.2631, 0.25, 0.8698]]}}, "values": {"formation_energy_eV_per_atom": -0.258, "energy_above_hull_meV_per_atom": 7, "cohesive_energy_eV_per_atom": 5.43, "band_gap_eV": 0.0, "states_at_fermi_level_per_eV_per_atom": 0.38, "unenhanced_sommerfeld_coefficient_mJ_per_K2_per_mol_of_atoms": 0.89, "density_g_per_cm3": 7.69, "volume_Å3_per_atom": 9.03, "magnetic_order": "ferromagnetic", "kind_of_order_is_decided_in_this_method": true, "net_moment_μB_per_formula_unit": 2.8, "dimensions_of_bonding": 3, "is_polar": false, "nearest_neighbours_Å": {"Ni–B": 2.04, "Fe–B": 2.25}, "neighbours": {"Fe": "5 B (2 at 2.25, 1 at 2.30 and 2 at 2.32 Å), 6 Ni at 2.47 to 2.61 Å and 2 Fe at 2.61 Å", "Ni": "4 B (2 at 2.04, 1 at 2.05 and 1 at 2.14 Å), 2 Ni at 2.37 Å and 6 Fe at 2.47 to 2.61 Å [NiB₄ tetrahedron, angles 97 to 120°]", "B": "4 Ni (2 at 2.04, 1 at 2.05 and 1 at 2.14 Å) and 5 Fe (2 at 2.25, 1 at 2.30 and 2 at 2.32 Å)"}, "lowest_mixture_of_other_formulas": [{"formula": "Fe2B", "space_group": "I4/mcm", "share_of_atoms": 0.5, "formation_energy_eV_per_atom": -0.243, "structure_is_from": "the Materials Project"}, {"formula": "Ni2B", "space_group": "I4/mcm", "share_of_atoms": 0.5, "formation_energy_eV_per_atom": -0.288, "structure_is_from": "the Materials Project"}], "energy_above_that_mixture_meV_per_atom": 7}, "notes_on_the_results": {"notes": ["The formation energy is relative to ferromagnetic bcc Fe, ferromagnetic fcc Ni and α-rhombohedral B.", "Another structure of this formula, one from the Materials Project in space group Fmmm, lies 48 meV per atom above the crystal."]}, "run_times": {"relaxation_and_ground_state": ["The learned potential PET-OMat, first guess at the structure, which DFT may not use (12 atoms): 8 s on 4 vCPUs (AMD EPYC).", "r²SCAN single point, 7 runs (12 atoms): from 9 s (396 k-points, light settings) to 36 s (396 k-points, spin-polarised, light settings) on 4 vCPUs (AMD EPYC), summing to 2.6 min.", "r²SCAN single point, 15 runs (spin-polarised): from 7 s (12 atoms, 420 k-points, light settings) to 35 s (24 atoms, 240 k-points, light settings) on 16 vCPUs (AMD EPYC), summing to 4.5 min.", "r²SCAN relaxation, 3 runs (spin-polarised): from 16 s (12 atoms, 360 k-points, 6 steps) to 31 s (24 atoms, 180 k-points, 6 steps) on 16 vCPUs (AMD EPYC), summing to 71 s.", "r²SCAN single point with band energies (12 atoms, 840 k-points, bands at 350 k-points, spin-polarised): 22 s on 16 vCPUs (AMD EPYC).", "Together these used 1.8 vCPU-hours."]}}